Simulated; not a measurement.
{"formula": "Zr3Mn2Ni4", "space_group": "P-1", "property": "plasma frequency and Fermi velocity", "method": {"name": "r²SCAN", "program": "The DFT code and BoltzTraP2 26.3.1", "known_error": "In our tests on 28 metals, its plasma frequencies missed the measured ones by 13% in the median and were mostly too high, most of all in the magnets Fe and FeSn, at 1.7 and 2.6 times the measured."}, "notes": ["BoltzTraP2 interpolated the bands from 8659 irreducible k-points. The sums over the Fermi surface are at 300 K, without spin–orbit coupling. The plasma frequency is Drude's, unscreened. All electrons are taken to have one mean free path λ, which isn't calculated. Correlations that make electrons heavier are left out.", "These are the figures of the magnetic order that is given, and can change much with that order.", "The remaining notes are on the crystal's structure and ground state.", "r²SCAN can give a metal moments that are too large, or that the real one lacks, and can choose the wrong order."], "caution": "Some of these results are doubtful; see the notes after them.", "values": {"plasma_frequency_eV": 2.67, "rms_fermi_velocity_1e5_m_per_s": 2.21, "resistivity_times_mean_free_path_1e-16_ohm_m2": 17.8, "lowest_plasma_frequency_eV": 2.56, "highest_plasma_frequency_eV": 2.81, "resistivity_times_mean_free_path_along_best_axis_1e-16_ohm_m2": 15.9, "resistivity_times_mean_free_path_along_worst_axis_1e-16_ohm_m2": 19.6, "spin_polarisation_of_current_percent": 48}, "structure": {"cell": {"a": 5.016, "b": 4.973, "c": 12.206, "alpha": 89.2, "beta": 90.54, "gamma": 119.86}, "sites": [["Zr", "2i", 0.1522, 0.8333, 0.7887], ["Zr", "2i", 0.1676, 0.8325, 0.5395], ["Zr", "2i", 0.4875, 0.4979, 0.8738], ["Mn", "1a", 0, 0, 0], ["Mn", "1d", 0.5, 0, 0], ["Mn", "2i", 0.3371, 0.6671, 0.3331], ["Ni", "1c", 0, 0.5, 0], ["Ni", "1h", 0.5, 0.5, 0.5], ["Ni", "2i", 0.1701, 0.8365, 0.1673], ["Ni", "2i", 0.1638, 0.3342, 0.6645], ["Ni", "2i", 0.3373, 0.1664, 0.3348]], "relaxed_in": "r²SCAN", "starting_structure": "a calculated one from the Materials Project"}, "ground_state": {"method": "r²SCAN", "program": "dft", "energy_above_hull_meV_per_atom": 33, "magnetic_order": "ferrimagnetic"}, "notes_on_the_results": {"notes": ["The plasma frequency is 2.81 eV at 12° from [110], 2.63 at 6° from [101] and 2.56 at 24° from [1−10], with a root mean square of 2.67.", "The resistivity times λ is 15.9 × 10⁻¹⁶ Ω m² at 9° from [110], 18.1 at 7° from [1−11] and 19.6 at 17° from [1−1−1], with a harmonic mean of 17.8.", "The mean plasma frequency is 2.30 eV for the majority spin and 1.36 eV for the minority spin, which add in squares. In these sums the two spins have 0.31 and 0.50 states per eV and atom, with root-mean-square velocities of 3.07 and 1.43 × 10⁵ m/s. With one relaxation time, the current's spin polarisation is 48%, in favour of the majority spin.", "These figures aren't quite converged: between the two densest k-meshes that were used, the lowest, the middle and the highest plasma frequency differ by 0.07, 0.08 and 0.09 eV, and their root mean square by 3%."]}, "run_times": {"this_property": ["r²SCAN single point with band energies, 60 runs (18 atoms, 360 k-points, spin-polarised): from 79 s (bands at 160 k-points) to 6.2 min (bands at 271 k-points) on 16 vCPUs, summing to 3.3 h.", "BoltzTraP2, band interpolation and Boltzmann transport, 4 runs (18 atoms, 27 bands): from 10 s (146 irreducible k-points) to 71 s (3,044 irreducible k-points) on 4 vCPUs (Intel Xeon), summing to 1.8 min.", "BoltzTraP2, band interpolation and Boltzmann transport (18 atoms, 27 bands, 8,659 irreducible k-points): 2.6 min on 32 vCPUs (AMD EPYC).", "Together these used 54 vCPU-hours."]}}